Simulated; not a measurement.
{"property": "core-level binding energies and their shifts (XPS)", "surface": "Ru(0001), with a quarter layer of O in hcp hollows (2×2)", "species": "SiMeCl3 (trichloro(methyl)silane), adsorbed whole. 1 of its Cl is bonded to 1 Ru of the surface.", "structure_from": "r²SCAN+rVV10 in our DFT code relaxed it, after a search with a learned potential. It's the lowest structure found in which the adsorbate stays whole, but the search also met a lower product of a reaction. In that functional it lies at -0.87 eV from the clean slab and the free adsorbate.", "series": ["Core levels after adsorption of the methylchlorosilanes on Ru(0001), with a quarter layer of O in hcp hollows (2×2), changing the number of Cl", "Core levels after adsorption of SiMeCl3 on the metals, nitrides and oxides that meet in selective deposition, changing the surface", "Core levels after adsorption of SiMeCl3 on Ru(0001), changing how the surface is ended"], "slab": "The slab was cut from the bulk crystal, with 4 atomic layers. The lowest 2 are held at the bulk's places. Here its cell has 64 Ru, 4 O, Si, C, 3 H and 3 Cl in all, on 1.01 nm², which makes 0.99 of the added species per nm².", "definition": "A binding energy is the energy that takes one electron out of that atom's core shell, with the other electrons relaxed and the nuclei held, as in the main line of an X-ray photoelectron spectrum (XPS). It counts from the Fermi level. For a shift from a gas, the clean face's work function is added. A shift is this line less the other, so that a positive one is a higher binding energy. Its initial-state part is the change in the depth of the shell's Kohn–Sham level without a hole, and its final-state part is the rest, which is negative where the hole is better screened. Satellites, multiplets and vibrations are left out.", "method": "Plane-wave PAW DFT in VASP 6.6.1, in r²SCAN, RPBE and PBEsol, all on that one structure, with a cutoff of 450 eV, real-space projectors, Gaussian smearing of 0.15 eV, a shifted 3×3 mesh, and the Coulomb kernel cut off across the vacuum. The PAW files are Ru, O, Si_GW, C, H and Cl_GW. Each energy is the difference of two self-consistent total energies, with and without the hole (ΔSCF). The hole is spherical and has no spin, and the rest of the core is frozen. The runs have no spin. The electron goes to the Fermi level. Our own classical correction, for a charge and its mirror image with the calculated dipole, takes out the repulsion of the hole's periodic images. Charges are Bader's, from critic2, and count the hole's own. They're only a rough guide to a shift, since a hole makes its atom's basin swell, and the border between two atoms of one element moves easily. So a species' gain of Bader electrons overstates what the hole draws from the slab, most of all where its atom is bonded to the surface. A bond here is a distance within about 0.4 Å of the sum of two covalent radii.", "scale": "The calculation gives only differences, so each functional is made to match one measured line of each element, which no shift depends on: Si 2p3/2 at 107.1 eV in SiH4 gas (our estimate from the 107.3 eV that Ozaki et al., 2016 give for Si 2p, which we take for the doublet's centre); Cl 2p3/2 at 207.39 eV in HCl gas (as given by Beach, 1985); C 1s at 290.84 eV in CH4 gas (as given by Wang and Chong, 2025); Ru 3d5/2 at 280 eV from the Fermi level in ruthenium (as given by the X-Ray Data Booklet).", "known_errors": "Our lab check was on faces of metals, clean and with atoms or small molecules. r²SCAN missed 19 measured shifts of the substrate's own top atoms by 0.07 eV on average, or 20% of their mean size (RPBE by 0.06 eV and PBEsol by 0.06 eV), and by 0.1 at most, and had the right sign in 15 of the 15 of 0.2 eV or more. It missed 34 binding energies by 0.20 eV on average, or 0.05% (RPBE by 0.26 eV and PBEsol by 0.27 eV), and by 0.7 at most. In a change of those from one species or surface to another it missed by 0.29 eV, or 23% of the changes' mean size. That met our own marks. It had no case like this one, with such a species on this sort of substrate, so these values' errors may be larger. On the molecules by which we chose the PAW files, r²SCAN's shifts differed on average from those of all-electron PySCF, whose whole core relaxes, by 0.18 eV for Si (7%; 6 molecules; 0.11 eV in the final-state part alone), 0.09 eV for Cl (3%; 7 molecules; 0.03 eV in the final-state part alone), 0.05 eV for C (1%; 10 molecules; 0.03 eV in the final-state part alone) and 0.34 eV for Ru (5%; 3 molecules; 0.07 eV in the final-state part alone). In tests on Al, Cu or Ru, a line moved by 0.02 eV on average and 0.07 at most with the holes twice as far apart, at the same coverage (6 holes, in PBEsol); by 0.01 eV on average and 0.02 at most with a finer k-mesh (6 holes, in PBEsol); by 0.04 eV on average and 0.14 at most with a cutoff of 600 eV and exact projectors (6 holes, in r²SCAN). At the top of a tall species the holes' distance moved one by 0.11 eV. No thicker slab of a metal was tested. No shift of a surface species from a free molecule was checked against measurements, and such a one also has the error of the face's vacuum level. The lines are for this coverage, and include the field of the species in the other cells. In three PBEsol tests outside metals, a quarter of the coverage moved a line by 0.14 to 0.37 eV, or 14 to 27% of the species' change to the vacuum level. A line also depends on its structure: bonds 0.02 Å shorter moved one molecule's Hf 4f by 0.22 eV.", "substrate": {"about": "Its own lines are of a hole in a supercell of 96 atoms of the bulk crystal, at the slab's calculated lattice. The scales' crystals have lattices of their own, so even a pure metal's line can differ a little from the one that sets its scale.", "binding_energy_eV": {"Ru 3d5/2": {"r²SCAN": 279.99, "RPBE": 280.0, "PBEsol": 279.99}}, "clean_face's_work_function_eV": {"r²SCAN": 5.21, "RPBE": 5.02, "PBEsol": 5.3}, "work_function_with_the_species_in_r²SCAN_eV": 4.64}, "lines": [{"line": "Si 2p3/2", "atom": "Si1", "which_is": "Si in SiMeCl3, bonded to C and 3 Cl", "atoms_like_it_with_itself": 1, "bond_lengths_ang": {"C": [1.83], "Cl": [2.03, 2.04, 2.1]}, "height_over_the_clean_face's_outermost_heavy_atom_ang": 2.8, "binding_energy_eV": {"r²SCAN": 102.83, "RPBE": 102.64, "PBEsol": 102.56}, "shifts": [{"from": "free SiMeCl3's Si bonded to C and 3 Cl", "eV": {"r²SCAN": -1.12, "RPBE": -1.27, "PBEsol": -1.15}, "initial-state_part_in_r²SCAN_eV": 0.87, "final-state_part_in_r²SCAN_eV": -1.99}], "in_r²SCAN": {"bader_charge_without_and_with_the_hole_e": [2.83, 1.93], "species'_gain_of_bader_electrons_with_the_hole": 0.61, "correction_for_the_hole's_images_already_included_eV": -0.09}}, {"line": "Cl 2p3/2", "atom": "Cl2", "which_is": "Cl in SiMeCl3, bonded to Si, and to Ru of the surface", "atoms_like_it_with_itself": 1, "bond_lengths_ang": {"Si": [2.1], "surface Ru": [2.6]}, "height_over_the_clean_face's_outermost_heavy_atom_ang": 1.4, "binding_energy_eV": {"r²SCAN": 200.03, "RPBE": 199.99, "PBEsol": 199.92}, "shifts": [{"from": "free SiMeCl3's Cl bonded to Si", "eV": {"r²SCAN": -1.03, "RPBE": -1.17, "PBEsol": -1.04}, "initial-state_part_in_r²SCAN_eV": 1.36, "final-state_part_in_r²SCAN_eV": -2.39}], "in_r²SCAN": {"bader_charge_without_and_with_the_hole_e": [-0.71, -0.11], "species'_gain_of_bader_electrons_with_the_hole": 0.38, "correction_for_the_hole's_images_already_included_eV": -0.07}}, {"line": "C 1s", "atom": "C3", "which_is": "C in SiMeCl3, bonded to 3 H and Si", "atoms_like_it_with_itself": 1, "bond_lengths_ang": {"H": [1.09, 1.09, 1.09], "Si": [1.83]}, "height_over_the_clean_face's_outermost_heavy_atom_ang": 2.8, "binding_energy_eV": {"r²SCAN": 284.75, "RPBE": 284.81, "PBEsol": 284.68}, "shifts": [{"from": "free SiMeCl3's C bonded to 3 H and Si", "eV": {"r²SCAN": -0.93, "RPBE": -1.0, "PBEsol": -0.95}, "initial-state_part_in_r²SCAN_eV": 0.6, "final-state_part_in_r²SCAN_eV": -1.53}], "in_r²SCAN": {"bader_charge_without_and_with_the_hole_e": [-0.81, -1.46], "species'_gain_of_bader_electrons_with_the_hole": 0.3, "correction_for_the_hole's_images_already_included_eV": -0.24}}, {"line": "Cl 2p3/2", "atom": "Cl4", "which_is": "Cl in SiMeCl3, bonded to Si", "atoms_like_it_with_itself": 2, "bond_lengths_ang": {"Si": [2.04]}, "height_over_the_clean_face's_outermost_heavy_atom_ang": 4.6, "doubt": "With a hole in every cell the work function is under 2 eV, so the species probably draws too many electrons. In one such test, putting the holes twice as far apart cut those by 30%, and the line by 0.11 eV. The hole draws much of an electron from the slab, although it lies over 4 Å above the surface. That state may be weak in a spectrum, whose main line would then lie higher.", "binding_energy_eV": {"r²SCAN": 200.49, "RPBE": 200.43, "PBEsol": 200.31}, "shifts": [{"from": "free SiMeCl3's Cl bonded to Si", "eV": {"r²SCAN": -0.58, "RPBE": -0.73, "PBEsol": -0.65}, "initial-state_part_in_r²SCAN_eV": 0.77, "final-state_part_in_r²SCAN_eV": -1.35}], "in_r²SCAN": {"bader_charge_without_and_with_the_hole_e": [-0.74, -0.09], "species'_gain_of_bader_electrons_with_the_hole": 0.52, "range_of_the_like_atoms'_initial-state_shifts_from_this_one_eV": [0.0, 0.07], "correction_for_the_hole's_images_already_included_eV": -0.31}}, {"line": "Ru 3d5/2", "atom": "Ru5", "which_is": "surface Ru bonded to 9 Ru, and to Cl of the species", "atoms_like_it_with_itself": 1, "bond_lengths_ang": {"Ru": "2.58 to 2.72", "species Cl": [2.6]}, "height_over_the_clean_face's_outermost_heavy_atom_ang": -1.2, "binding_energy_eV": {"r²SCAN": 279.58, "RPBE": 279.6, "PBEsol": 279.64}, "shifts": [{"from": "the substrate's own line", "eV": {"r²SCAN": -0.42, "RPBE": -0.39, "PBEsol": -0.35}, "initial-state_part_in_r²SCAN_eV": -0.38, "final-state_part_in_r²SCAN_eV": -0.04}], "in_r²SCAN": {"bader_charge_without_and_with_the_hole_e": [0.06, -0.23], "correction_for_the_hole's_images_already_included_eV": 0.0}}], "agreement_of_the_functionals": {"shifts_whose_sign_they_agree_on": 5, "shifts_whose_sign_they_disagree_on": 0, "their_mean_span": "0.11 eV, or 14% of the shifts' mean size"}, "clean_face's_top_atoms'_binding_energies_in_r²SCAN_eV": ["Ru bonded to O and 9 Ru, 1.1 Å deep: 280.10", "Ru bonded to 9 Ru, 1.2 Å deep: 279.49", "Ru bonded to 12 Ru, 3.2 Å deep: 280.20"], "structure": {"about": "In Å, with z along the outward normal. The atoms with lines are numbered, and the rest of the species and the slab's nearest atoms follow.", "cell_ang": [[10.788, 0.0, 0.0], [-5.394, 9.343, 0.0], [0.0, 0.0, 23.0]], "atoms": ["Si1 0.00 0.00 0.00", "Cl2 1.21 0.98 -1.41", "C3 -1.69 0.71 0.04", "Cl4 0.97 0.35 1.76", "Ru5 1.00 0.82 -3.99", "H -2.24 0.26 0.87", "H -2.22 0.50 -0.89", "H -1.63 1.79 0.20", "Cl 0.06 -1.99 -0.38", "O -1.69 -0.73 -2.82", "Ru 1.01 -0.76 -6.03", "Ru -0.37 1.62 -6.03", "Ru 2.38 1.61 -6.03", "Ru -0.26 -1.57 -3.95", "Ru -1.70 0.92 -3.96", "Ru 2.28 -1.57 -3.95", "Ru -0.43 3.13 -3.95", "Ru 3.72 0.91 -3.95", "Ru 2.44 3.12 -3.95", "O 1.01 3.94 -2.82", "O 3.71 -0.74 -2.82"]}, "run_times": ["the ground state of a slab in VASP, in PBEsol and then RPBE and then r²SCAN (76 atoms): 2,251 s on 16 vCPUs (AMD EPYC).", "a core hole of a slab in VASP, in PBEsol and then RPBE and then r²SCAN, 5 runs (76 atoms): 1,564 to 1,960 s each on 16 vCPUs (AMD EPYC, Intel Xeon)."]}